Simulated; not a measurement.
{"formula": "GePN3", "space_group": "P2_1", "property": "spin–orbit splittings at the band edges", "method": {"name": "r²SCAN with spin–orbit coupling", "program": "dft", "known_error": "In our tests on 11 semiconductors with no atom heavier than tellurium, r²SCAN's split-off energies were typically 5% under the measured ones (in Carrier and Wei, arXiv:cond-mat/0403409), while its gaps are usually too narrow, and its spin splittings have had only one test against measurement (Sakano et al., arXiv:1205.3005)."}, "notes": ["The bands, and so the gap, were made self-consistent with spin–orbit coupling, with no atom moved.", "Coordinates of k are in the reciprocal axes of the conventional cell.", "The remaining notes are on the crystal's structure and ground state.", "The gap in r²SCAN is typically 20 to 30% too narrow, by our tests."], "values": {"r²SCAN_gap_without_the_coupling_eV": 4.43, "r²SCAN_gap_with_the_coupling_eV": 4.43, "valence_top_at": "near k = (0.01, 0.39, −0.01)", "conduction_bottom_at": "Γ", "valence_spin_splitting_meV": 1, "conduction_spin_splitting_meV": 0, "conduction_spin_splitting_coefficient_α_eV_Å": "under 0.05"}, "structure": {"cell": {"a": 5.356, "b": 4.762, "c": 5.384, "beta": 119.51}, "sites": [["Ge", "2a", 0.1813, 0, 0.1927], ["P", "2a", 0.4927, 0.511, 0.1578], ["N", "2a", 0.1746, 0.633, 0.0823], ["N", "2a", 0.2664, 0.0923, 0.5392], ["N", "2a", 0.4295, 0.1683, 0.0763]], "relaxed_in": "r²SCAN", "starting_structure": "a calculated one, made by putting other elements into a structure from the Materials Project or the Crystallography Open Database and relaxing it with the learned potential PET-OMat"}, "ground_state": {"method": "r²SCAN", "program": "dft", "energy_above_hull_meV_per_atom": 24, "magnetic_order": "none"}, "notes_on_the_results": {"notes": ["Without the coupling, neither edge is a threefold level that lies clear of the other bands, so no split-off energy is given.", "Spins at the valence edge: the band's two branches lie 1.1 meV apart. The edge lies 0.152 Å⁻¹ from the zone-boundary point k = (0, 0.5, 0), where time reversal makes them meet, and 89 meV higher than the band there. That is more than the splitting, so the edge has been moved by something else, and no linear coefficient describes it.", "Spins at the conduction edge: the band's two branches lie within 1 meV of each other. Near Γ they have no splitting that is linear in k, or one with a coefficient under 0.05 eV Å."]}, "run_times": {"this_property": ["r²SCAN+SOC single point with band energies (10 atoms, 96 k-points, with a search for the band edges over many further k-points): 23 s on 16 vCPUs (AMD EPYC)."]}}